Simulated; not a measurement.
{"formula": "TmCrB4", "space_group": "Pbam", "property": "plasma frequency and Fermi velocity", "method": {"name": "r²SCAN", "program": "Our DFT code and BoltzTraP2 26.3.1", "known_error": "In our tests on 28 metals, its plasma frequencies missed the measured ones by 13% in the median and were mostly too high, most of all in the magnets Fe and FeSn, at 1.7 and 2.6 times the measured."}, "notes": ["BoltzTraP2 interpolated the bands from 414 irreducible k-points. The sums over the Fermi surface are at 300 K, without spin–orbit coupling. The plasma frequency is Drude's, unscreened. All electrons are taken to have one mean free path λ, which isn't calculated. Correlations that make electrons heavier are left out.", "These are the figures of the magnetic order that is given, and can change much with that order.", "The remaining notes are on the crystal's structure and ground state.", "Tm is calculated as trivalent, with its 4f electrons held in the core, so their moment and levels are left out. Its PAW file is pslibrary's, regenerated with an added f projector that was set by agreement with VASP.", "r²SCAN can give a metal moments that are too large, or that the real one lacks, and can choose the wrong order."], "caution": "Some of these results are doubtful; see the notes after them.", "values": {"plasma_frequency_eV": 0.69, "rms_fermi_velocity_1e5_m_per_s": 2.31, "resistivity_times_mean_free_path_1e-16_ohm_m2": 250, "lowest_plasma_frequency_eV": 0.59, "highest_plasma_frequency_eV": 0.76, "resistivity_times_mean_free_path_along_best_axis_1e-16_ohm_m2": 199, "resistivity_times_mean_free_path_along_worst_axis_1e-16_ohm_m2": 336}, "structure": {"cell": {"a": 5.893, "b": 11.392, "c": 3.412}, "sites": [["Tm", "4g", 0.1246, 0.1511, 0], ["Cr", "4g", 0.1269, 0.4171, 0], ["B", "4h", 0.0247, 0.692, 0.5], ["B", "4h", 0.1138, 0.5471, 0.5], ["B", "4h", 0.1363, 0.968, 0.5], ["B", "4h", 0.216, 0.815, 0.5]], "relaxed_in": "r²SCAN", "starting_structure": "a calculated one from the Materials Project"}, "ground_state": {"method": "r²SCAN", "program": "our DFT code", "energy_above_hull_meV_per_atom": 0, "magnetic_order_without_4f_moments": "antiferromagnetic"}, "notes_on_the_results": {"notes": ["The plasma frequency is 0.76 eV along b, 0.70 along c and 0.59 along a, with a root mean square of 0.69. On their own k-mesh, these sums have 0.032 states per eV and atom at the Fermi level.", "The resistivity times λ is 199 × 10⁻¹⁶ Ω m² along b, 248 along c and 336 along a, with a harmonic mean of 250.", "In this method it has few carriers, whose number rests on a slight overlap of the bands, so these figures are only rough."]}, "run_times": {"this_property": ["Our DFT code, r²SCAN single point with band energies, 5 runs (24 atoms, 360 k-points, spin-polarised): from 52 s (bands at 66 k-points) to 1.8 min (bands at 414 k-points) on 16 vCPUs (AMD EPYC), summing to 7.1 min.", "BoltzTraP2, band interpolation and Boltzmann transport, 3 runs (24 atoms, 8 bands): from 3 s (66 irreducible k-points) to 4 s (414 irreducible k-points) on 4 vCPUs (AMD EPYC), summing to 10 s.", "Together these used 1.9 vCPU-hours."]}}